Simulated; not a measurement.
{"formula": "CaBiGaB2O7", "space_group": "Cmm2", "property": "orbital make-up of the electronic states", "method": {"name": "r²SCAN, with Löwdin's projections of the states", "program": "our DFT code", "known_error": "In our tests on 61 crystals, our DFT code and VASP agreed within 0.05 eV on a centre and 1 point on a share nine times in ten, but another choice of orbitals often changes a share by 10 to 60% of itself, and typically moves a centre by 0.1 eV, or by 0.3 for an early metal's d and 0.7 for a metal's p."}, "notes": ["Our DFT code projects the states on free atoms' orbitals, made orthogonal by Löwdin's method, and our own script averages over energy, so counts and shares are approximate.", "A shell's centre is the mean energy of the middle 80% of its filled states, over all its element's atoms, and its marks are the means around their 10% and 90% points. Its count includes its share of the bonds, so a formally empty shell has one too.", "What a shell has below the lowest energy that is counted, as in the 2s bands of N, O and F, is left out, so its count can be short.", "Energies are from the valence-band top, and states are counted down to −12 eV, or −17 for Bi 6s and Ga 4s. A shell may have gaps between its marks, so its centre is a mean and needn't be a level. Weight in a distant band can pull a mark far out, and the centre too.", "The shares of the highest filled and the lowest empty state are means over any states that are degenerate with them. Those within 0.3 eV can differ, since a flatter band nearby can outweigh that state.", "The rest of the states lies in shells that aren't named, such as most elements' outer s, or in no orbital, as between the atoms. Most metals' empty p shells aren't projected on, so their neighbours' counts and shares take in part of that weight.", "The empty d shell of Ca is projected on for the shares, and not for the counts.", "The d shell of Ca is wide enough to take in part of the neighbours' states, so its weight in the filled states can be too high.", "These states are calculated without spin–orbit coupling, which would split Bi 6p.", "The remaining notes are on the crystal's structure and ground state.", "With spin–orbit coupling a gap in r²SCAN is usually too narrow, so it needn't be nearer the real one than the gap without."], "values": {"filled_shells": {"Bi 6s": {"electrons_per_atom": 1.9, "centre_eV": -7.96, "lower_mark_eV": -9.9, "upper_mark_eV": -0.4}, "Bi 6p": {"electrons_per_atom": 1.3, "centre_eV": -3.82, "lower_mark_eV": -6.0, "upper_mark_eV": -1.7}, "Ga 4s": {"electrons_per_atom": 0.5, "centre_eV": -6.48, "lower_mark_eV": -8.6, "upper_mark_eV": -4.1}, "Ga 4p": {"electrons_per_atom": 0.8, "centre_eV": -4.35, "lower_mark_eV": -7.0, "upper_mark_eV": -2.2}, "B 2p": {"electrons_per_atom": 1.0, "centre_eV": -5.27, "lower_mark_eV": -7.7, "upper_mark_eV": -3.3}, "O 2p": {"electrons_per_atom": 5.0, "centre_eV": -3.04, "lower_mark_eV": -6.6, "upper_mark_eV": -0.8}}, "shares_within_0.3_eV_of_the_valence_band_top_percent": {"O 2p": 81, "Bi 6s": 14, "Ca 3d": 1, "B 2p": 1, "the rest": 2}, "shares_within_0.3_eV_of_the_conduction_band_bottom_percent": {"Bi 6p": 58, "O 2p": 16, "Ga 4s": 3, "B 2p": 3, "Ca 3d": 2, "Ga 4p": 1, "the rest": 16}, "shares_of_the_highest_filled_state_percent": {"O 2p": 81, "Bi 6s": 16, "the rest": 1}, "shares_of_the_lowest_empty_state_percent": {"Bi 6p": 66, "O 2p": 16, "Ga 4s": 3, "B 2p": 1, "the rest": 13}}, "structure": {"cell": {"a": 10.483, "b": 10.482, "c": 4.794}, "sites": [["Ca", "4e", 0, 0.1622, 0], ["Bi", "4d", 0.3326, 0, 0.0084], ["Ga", "4c", 0.25, 0.25, 0.5054], ["B", "4d", 0.1311, 0, 0.4488], ["B", "4e", 0, 0.3646, 0.5611], ["O", "2a", 0, 0, 0.3476], ["O", "2b", 0, 0.5, 0.6568], ["O", "4d", 0.1448, 0, 0.7445], ["O", "4e", 0, 0.3501, 0.2695], ["O", "8f", 0.1146, 0.3068, 0.7131], ["O", "8f", 0.1923, 0.1141, 0.2986]], "relaxed_in": "r²SCAN", "starting_structure": "a calculated one from the Materials Project"}, "ground_state": {"method": "r²SCAN", "program": "our DFT code", "energy_above_hull_meV_per_atom": 2, "magnetic_order": "none"}, "notes_on_the_results": {"notes": ["The remaining notes are on the crystal's structure and ground state.", "Without spin–orbit coupling, a wide gap in r²SCAN of an oxide of Bi is typically within about 10% of the measured edge of absorption."]}, "run_times": {"this_property": ["Our DFT code, r²SCAN single point with density of states, 2 runs (24 atoms, 96 k-points, 768-point k-mesh for the density of states): 69 to 73 s each on 16 vCPUs (AMD EPYC).", "Of these, the runs added for the analysis of the shells (methods run: r²SCAN) used 19 vCPU-minutes.", "Of these, the runs added for the analysis of the band edges (methods run: r²SCAN) used 18 vCPU-minutes.", "A calculation may also rest on runs that weren't added for it."]}}